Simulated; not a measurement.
{"formula": "VNiGe", "space_group": "Pnma", "property": "relaxed structure and formation energy", "method": {"name": "r²SCAN", "program": "dft", "known_error": "On magnetic metals in our tests, it missed measured formation enthalpies by 0.08 eV per atom and volumes by 2% on average. Its competing phases and elements may have used one too. Put on one zero, their energies agreed within 0.13 meV per atom in nine of ten, but about one magnetic run in fifty ended in another state."}, "notes": ["A learned potential took the relaxation's first steps, and DFT finished it. No distortion of lower symmetry was looked for, except any that an order of spins or orbitals brings, so the crystal may be unstable against one.", "The hull is built from a list of measured and predicted phases of these elements, in the same method. Most of those were relaxed by a learned potential and then loosely by DFT, which in a few left the potential's cell as it was.", "In our tests the cohesive energies of 22 transition metals missed by 0.4 eV per atom on average, and a compound carries its elements' errors in proportion.", "The formation energy is relative to bcc V, ferromagnetic fcc Ni and diamond Ge.", "Our list of phases has no other structure of this formula, so none was compared.", "r²SCAN can give a metal moments that are too large, or that the real one lacks, and can choose the wrong order.", "r²SCAN's large moments on V made several metals' volumes over 5% too large in our tests."], "caution": "Some of these results are doubtful; see the notes after them.", "structure": {"cell": {"a": 5.991, "b": 3.771, "c": 6.994}, "sites": [["V", "4c", 0.0259, 0.25, 0.1859], ["Ni", "4c", 0.1452, 0.25, 0.5587], ["Ge", "4c", 0.2586, 0.25, 0.8778]], "relaxed_in": "r²SCAN", "before_relaxation": {"source": "a calculated one from the Materials Project", "space_group": "Pnma", "cell": {"a": 5.994, "b": 3.713, "c": 7.026}, "sites": [["V", "4c", 0.0264, 0.25, 0.1808], ["Ni", "4c", 0.1456, 0.25, 0.5578], ["Ge", "4c", 0.258, 0.25, 0.8758]]}}, "values": {"formation_energy_eV_per_atom": -0.398, "energy_above_hull_meV_per_atom": 0, "cohesive_energy_eV_per_atom": 4.8, "band_gap_eV": 0.0, "states_at_fermi_level_per_eV_per_atom": 0.15, "unenhanced_sommerfeld_coefficient_mJ_per_K2_per_mol_of_atoms": 0.35, "density_g_per_cm3": 7.66, "volume_Å3_per_atom": 13.17, "magnetic_order": "antiferromagnetic", "kind_of_order_is_decided_in_this_method": true, "net_moment_μB_per_formula_unit": 0.0, "dimensions_of_bonding": 3, "is_polar": false, "nearest_neighbours_Å": {"Ni–Ge": 2.33, "V–Ge": 2.57}, "neighbours": {"V": "5 Ge (1 at 2.57, 2 at 2.58 and 2 at 2.65 Å), 6 Ni at 2.70 to 2.87 Å and 4 V (2 at 3.13 and 2 at 3.23 Å)", "Ni": "4 Ge (1 at 2.33, 2 at 2.34 and 1 at 2.36 Å), 2 Ni at 2.69 Å and 6 V at 2.70 to 2.87 Å [distorted cuboctahedron]", "Ge": "4 Ni (1 at 2.33, 2 at 2.34 and 1 at 2.36 Å) and 5 V (1 at 2.57, 2 at 2.58 and 2 at 2.65 Å)"}, "shortest_distances_of_other_pairs_Å": {"Ge–Ge": 3.49}, "lowest_mixture_of_other_formulas": [{"formula": "V5Ge3", "space_group": "I4/mcm", "share_of_atoms": 0.533, "formation_energy_eV_per_atom": -0.422, "structure_is_from": "the Materials Project"}, {"formula": "Ni3Ge", "space_group": "Pm-3m", "share_of_atoms": 0.333, "formation_energy_eV_per_atom": -0.244, "structure_is_from": "the Materials Project"}, {"formula": "Ni5Ge3", "space_group": "C2/c", "share_of_atoms": 0.133, "formation_energy_eV_per_atom": -0.27, "structure_is_from": "the Materials Project"}], "energy_above_that_mixture_meV_per_atom": -56}, "notes_on_the_results": {"notes": ["The states at the Fermi level are averaged over about 0.1 eV. Its bands overlap so little that this average may be what gives it most of them, so they and the Sommerfeld coefficient are only rough.", "It has no gap, as the valence and conduction bands overlap, by at least 0.13 eV."]}, "run_times": {"relaxation_and_ground_state": ["r²SCAN single point, 3 runs (12 atoms): from 10 s (280 k-points, light settings) to 14 s (60 k-points, spin-polarised) on 4 vCPUs (AMD EPYC), summing to 36 s.", "r²SCAN single point, 20 runs (spin-polarised): from 8 s (12 atoms, 280 k-points, light settings) to 40 s (24 atoms, 189 k-points, light settings) on 16 vCPUs (AMD EPYC), summing to 6.4 min.", "r²SCAN relaxation, 3 runs (12 atoms, 240 k-points, spin-polarised): from 16 s to 30 s (both of those: 6 steps) on 16 vCPUs (AMD EPYC), summing to 72 s.", "r²SCAN single point with band energies, 4 runs (12 atoms, 540 k-points, spin-polarised): from 30 s (bands at 18 k-points) to 59 s (bands at 370 k-points) on 16 vCPUs (AMD EPYC), summing to 3.2 min.", "Together these used 2.9 vCPU-hours."]}}